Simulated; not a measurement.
{"formula": "CdZnS2", "space_group": "P-4m2", "property": "Seebeck coefficient against doping and temperature", "of": {"carriers": "holes"}, "method": {"name": "Boltzmann equation at a constant relaxation time, on HSE06's bands with spin–orbit coupling, as our own script fitted them to its levels and r²SCAN's", "program": "The DFT code and BoltzTraP2 26.3.1", "known_error": "In our only tests with gaps over 1 eV in r²SCAN, on three oxides and TiCoSb, whose gaps reach 2.2 eV, it fell short of all 14 measured coefficients, typically by a third."}, "notes": ["BoltzTraP2 interpolated the bands from 140 k-points that symmetry leaves distinct, and misses further points near the edges by about 1 meV.", "Each mass is that of one parabolic band with as many holes and the same conductivity or Seebeck coefficient.", "The values without an axis are for grains of all orientations side by side.", "While one sign of carrier conducts, the coefficient depends on how the relaxation time changes with energy, and not on its length. The second set of values has scattering in proportion to the density of states, which in doped crystals missed measurements by more, nearly always falling short, and sometimes had the wrong sign.", "Doping only moves the Fermi level in the static crystal's bands, which is crude at 10²¹ per cm³. Phonon drag and polarons are left out, and whether the crystal can be so doped or so heated isn't calculated.", "The remaining notes are on the crystal's structure and ground state.", "The gap in r²SCAN is typically 20 to 30% too narrow, by our tests."], "values": {"net_doping_per_cm3": [1e+18, 1e+19, 1e+20, 1e+21], "seebeck_coefficient_microvolt_per_K": {"300 K": [531, 337, 163, 65], "600 K": [651, 454, 264, 120], "900 K": [723, 525, 332, 163]}, "seebeck_coefficient_with_scattering_by_density_of_states_microvolt_per_K": {"300 K": [413, 230, 96, 30], "600 K": [552, 356, 178, 64], "900 K": [628, 431, 241, 97]}, "seebeck_coefficient_by_axis_microvolt_per_K": {"a": {"300 K": [530, 336, 161, 63], "600 K": [647, 449, 260, 118], "900 K": [720, 522, 329, 163]}, "c": {"300 K": [534, 340, 169, 69], "600 K": [661, 463, 274, 122], "900 K": [730, 532, 337, 162]}}, "conductivity_over_relaxation_time_1e18_per_ohm_m_s": {"300 K": [0.037, 0.37, 3.5, 30], "600 K": [0.033, 0.33, 3.2, 29], "900 K": [0.031, 0.31, 3.1, 29]}, "conductivity_over_relaxation_time_by_axis_1e18_per_ohm_m_s": {"a": {"300 K": [0.039, 0.39, 3.7, 29], "600 K": [0.034, 0.34, 3.3, 29], "900 K": [0.032, 0.31, 3.1, 29]}, "c": {"300 K": [0.033, 0.32, 3.1, 30], "600 K": [0.031, 0.31, 3.1, 30], "900 K": [0.03, 0.3, 3.0, 29]}}, "fermi_level_below_the_valence_band_top_eV": {"300 K": [-0.08, -0.02, 0.06, 0.22], "600 K": [-0.24, -0.12, 0.01, 0.2], "900 K": [-0.42, -0.24, -0.06, 0.18]}, "conductivity_mass_in_electron_masses": {"300 K": [0.76, 0.76, 0.8, 0.95], "600 K": [0.85, 0.85, 0.87, 0.96], "900 K": [0.91, 0.91, 0.92, 0.97]}, "seebeck_mass_in_electron_masses": {"300 K": [1.3, 1.4, 1.5, 2.2], "600 K": [1.7, 1.7, 1.8, 2.2], "900 K": [2.0, 2.0, 2.0, 2.3]}, "highest_power_factor_over_relaxation_time_1e10_W_per_m_K2_s": {"300 K": 12, "600 K": 42, "900 K": 77}, "doping_at_that_power_factor_per_cm3": {"300 K": 1e+21, "600 K": 1e+21, "900 K": 1e+21}, "seebeck_coefficient_at_that_power_factor_microvolt_per_K": {"300 K": 65, "600 K": 120, "900 K": 163}, "with_a_coefficient_of_at_least_100_microvolt_per_K": {"highest_power_factor_over_relaxation_time_1e10_W_per_m_K2_s": {"300 K": 10}, "doping_at_that_power_factor_per_cm3": {"300 K": 3e+20}, "seebeck_coefficient_at_that_power_factor_microvolt_per_K": {"300 K": 100}}, "gap_of_these_bands_eV": 2.52}, "structure": {"cell": {"a": 3.955, "c": 5.705}, "sites": [["Cd", "1a", 0, 0, 0], ["Zn", "1c", 0.5, 0.5, 0.5], ["S", "2g", 0, 0.5, 0.276]], "relaxed_in": "r²SCAN", "starting_structure": "a calculated one from the Materials Project"}, "ground_state": {"method": "r²SCAN", "program": "dft", "energy_above_hull_meV_per_atom": 20, "magnetic_order": "none"}, "notes_on_the_results": {"notes": ["The bands are r²SCAN's, corrected by a fit to HSE06's own levels at 63 k-points. Near the edges the fit misses a point that is left out of it by about 4 meV, on average.", "The bands have a gap of 2.52 eV, against a gap of 1.91 eV in r²SCAN with spin–orbit coupling.", "Within 0.3 eV of their top, the valence bands have maxima at Γ (one valley), at Γ (one valley, 0.04 eV lower) and at Γ (one valley, 0.21 eV lower).", "The highest power factor is sought among the dopings of 10¹⁷ to 10²¹ per cm³ that give the coefficient the carriers' own sign, and leave the Fermi level within 0.5 eV of the gap. At 300, 600 and 900 K it is still rising at one of those limits. At 300 K its coefficient is under 100 μV/K in size, so the carriers' own conduction of heat would leave a poor thermoelectric.", "The remaining notes are on the crystal's structure and ground state.", "Another structure of this formula, one built by analogy in space group I-42d, lies 12 meV per atom below the crystal."]}, "run_times": {"this_property": ["r²SCAN+SOC single point with band energies, 5 runs (4 atoms, 96 k-points): from 7 s (bands at 8 k-points) to 16 s (bands at 68 k-points) on 4 vCPUs (AMD EPYC), summing to 60 s.", "Gaussian-process model of a hybrid's correction to the bands, 3 runs: 2 s each on 4 vCPUs (AMD EPYC), summing to 6 s.", "HSE06+SOC single point with band energies, 2 runs (4 atoms, 64 k-points, light settings): 34 s (bands at 20 k-points) and 47 s (bands at 28 k-points) on 16 vCPUs (AMD EPYC).", "BoltzTraP2, band interpolation and Boltzmann transport (4 atoms, 10 bands, 140 irreducible k-points): 19 s on 4 vCPUs (AMD EPYC).", "BoltzTraP2, band interpolation and search for valleys (4 atoms, 10 bands, 140 irreducible k-points): 20 s on 4 vCPUs (AMD EPYC).", "Together these used 29 vCPU-minutes."]}}